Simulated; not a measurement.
{"formula": "Hf2VSi2", "space_group": "P4/mbm", "property": "Bader charges", "method": {"name": "r²SCAN, with Bader's analysis of the density", "program": "our DFT code", "known_error": "In our tests on over 100 crystals, our DFT code's and VASP's mean charges of an element differed by 0.01 e in the median, and by about 0.3 e at most, in perchlorates, where our DFT code's match a calculation with all the electrons."}, "notes": ["A Bader charge is not an oxidation state: in a salt it's usually smaller, and in an alloy it also counts how the atoms share the space.", "Our own script averages the atoms' charges, and gives any maximum of the density on a bond between two like atoms of a non-metal or metalloid to those atoms.", "Electrons between the atoms, as in an electride, count as an atom's unless the density has a maximum there.", "The values leave out spin–orbit coupling.", "The remaining notes are on the crystal's structure and ground state.", "A non-collinear magnetic order, of which none was calculated, may be lower."], "caution": "The crystal's structure or ground state is in some doubt; see the notes after the results.", "values": {"mean_charges_e": {"Hf": 1.35, "V": 0.55, "Si": -1.62}, "mean_basin_volumes_Å3": {"Hf": 14.6, "V": 13.8, "Si": 19.7}}, "structure": {"cell": {"a": 6.616, "c": 3.761}, "sites": [["Hf", "4g", 0.1744, 0.6744, 0], ["V", "2b", 0, 0, 0.5], ["Si", "4h", 0.3715, 0.8715, 0.5]], "relaxed_in": "r²SCAN", "starting_structure": "a calculated one from the Alexandria database"}, "ground_state": {"method": "r²SCAN", "program": "our DFT code", "energy_above_hull_meV_per_atom": 37, "magnetic_order": "antiferromagnetic"}, "notes_on_the_results": {"notes": ["The remaining notes are on the crystal's structure and ground state.", "Only some starts reach its moments, and DFT often gives such a metal moments that the real one lacks, so this one's may not be real."]}, "run_times": {"this_property": ["Our DFT code, r²SCAN single point with Bader charges (20 atoms, 256 k-points, spin-polarised): 79 s on 16 vCPUs (AMD EPYC)."]}}